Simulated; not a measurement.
{"formula": "Au6In3Al", "space_group": "P2_1/m", "property": "Bader charges", "method": {"name": "r²SCAN, with Bader's analysis of the density", "program": "our DFT code", "known_error": "In our tests on over 100 crystals, our DFT code's and VASP's mean charges of an element differed by 0.01 e in the median, and by about 0.3 e at most, in perchlorates, where our DFT code's match a calculation with all the electrons."}, "notes": ["Sites are numbered by element in the order of the structure's list, and are given only where an element's atoms differ by 0.05 e or more.", "A Bader charge is not an oxidation state: in a salt it's usually smaller, and in an alloy it also counts how the atoms share the space.", "Our own script averages the atoms' charges, and gives any maximum of the density on a bond between two like atoms of a non-metal or metalloid to those atoms.", "Electrons between the atoms, as in an electride, count as an atom's unless the density has a maximum there.", "The values leave out spin–orbit coupling."], "structure": {"cell": {"a": 10.742, "b": 3.724, "c": 11.148, "beta": 116.34}, "sites": [["Au", "2e", 0.0775, 0.25, 0.2059], ["Au", "2e", 0.1463, 0.25, 0.8509], ["Au", "2e", 0.2607, 0.25, 0.5441], ["Au", "2e", 0.3929, 0.25, 0.0873], ["Au", "2e", 0.701, 0.25, 0.6447], ["Au", "2e", 0.8839, 0.25, 0.3633], ["In", "2e", 0.3929, 0.25, 0.8279], ["In", "2e", 0.4995, 0.25, 0.366], ["In", "2e", 0.8309, 0.25, 0.9401], ["Al", "2e", 0.9319, 0.25, 0.6118]], "relaxed_in": "r²SCAN", "starting_structure": "a calculated one from the Alexandria database"}, "values": {"mean_charges_e": {"Au": -0.71, "In": 0.77, "Al": 1.93}, "charges_of_unlike_sites_e": {"Au1": -0.61, "Au2": -0.59, "Au3": -0.69, "Au4": -0.74, "Au5": -0.74, "Au6": -0.87}, "mean_basin_volumes_Å3": {"Au": 22.9, "In": 18.7, "Al": 6.4}}, "ground_state": {"method": "r²SCAN", "program": "our DFT code", "energy_above_hull_meV_per_atom": 52, "magnetic_order": "none"}, "run_times": {"this_property": ["Our DFT code, r²SCAN single point with Bader charges (20 atoms, 240 k-points): 39 s on 16 vCPUs (Intel Xeon)."]}}